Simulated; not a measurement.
{"formula": "Li2Sn(OH)6·2H2O", "space_group": "P2_1/c", "property": "band gap under pressure", "method": {"name": "r²SCAN, from cells of slightly less and more volume with the shape and atoms relaxed, at 0 K", "program": "dft", "known_error": "In our tests of r²SCAN on nine mostly stiff crystals without moments, the gap's dE/d ln V was on average 1.0 eV from the measured one and its dE/dP 7 meV per GPa, though a soft crystal's error per GPa can be many times that."}, "notes": ["The slopes leave out spin–orbit coupling, which can change them.", "The remaining notes are on the crystal's structure and ground state.", "The gap in r²SCAN is typically 20 to 30% too narrow, by our tests."], "structure": {"cell": {"a": 4.942, "b": 6.95, "c": 10.553, "beta": 107.89}, "sites": [["Li", "4e", 0.3853, 0.2224, 0.321], ["Sn", "2a", 0, 0, 0], ["O", "4e", 0.1906, 0.0121, 0.376], ["O", "4e", 0.1952, 0.043, 0.8555], ["O", "4e", 0.2264, 0.7518, 0.0688], ["O", "4e", 0.3182, 0.1652, 0.1322], ["H", "4e", 0.0459, 0.5263, 0.7907], ["H", "4e", 0.0944, 0.6708, 0.0974], ["H", "4e", 0.2104, 0.5944, 0.94], ["H", "4e", 0.3443, 0.2206, 0.5852], ["H", "4e", 0.3525, 0.547, 0.3625]], "relaxed_in": "r²SCAN", "starting_structure": "a calculated one from the Materials Project"}, "values": {"gap_slope_with_pressure_meV_per_GPa": 79.1, "gap_slope_with_log_volume_eV": -2.66, "least_direct_gap_slope_with_log_volume_eV": -2.44, "hydrostatic_bulk_modulus_GPa": 33.6}, "ground_state": {"method": "r²SCAN", "program": "dft", "energy_above_hull_meV_per_atom": 0, "band_gap_eV": 4.87, "band_gap_with_spin_orbit_eV": 4.87, "magnetic_order": "none"}, "notes_on_the_results": {"notes": ["With 2% less and more volume (steps of 0.02 in ln V), and the shape and atoms relaxed, the pressure changes by +0.70 and −0.64 GPa, which is a bulk modulus of 33.6 GPa. Each 1% of volume changes a by 0.25%, b by 0.53% and c by 0.30%, and the angles too.", "The r²SCAN gap changes by +53 meV when squeezed and by −53 meV when stretched, so dE/d ln V is −2.66 eV and dE/dP is 79.1 meV per GPa.", "The least direct gap changes by +49 meV when squeezed and by −49 meV when stretched, so its dE/d ln V is −2.44 eV and its dE/dP is 72.5 meV per GPa."]}, "run_times": {"this_property": ["r²SCAN relaxation in a fixed cell, 9 runs (42 atoms, 108 k-points): from 15 s (2 steps) to 30 s (6 steps) on 16 vCPUs, summing to 3.1 min.", "r²SCAN single point with band energies, 3 runs (42 atoms, 30 k-points, bands at 48 k-points): 8 to 11 s each on 16 vCPUs (AMD EPYC), summing to 29 s.", "Together these used 57 vCPU-minutes."]}}